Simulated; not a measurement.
{"formula": "SrNi2Si", "space_group": "Pmmn", "property": "phonon-limited electrical resistivity", "method": {"name": "Harmonic phonons and their coupling to the electrons by linear response in r²SCAN, without spin–orbit coupling, and then the Boltzmann equation, whose result our own script scales to the converged plasma energy", "program": "dft", "known_error": "In our tests it gave 0.35 to 1.6 times the measured resistivities of 37 compounds, and typically 0.85 times."}, "notes": ["The mesh of phonons stands for a supercell 12 Å wide. The electrons' smearing of 0.4 eV, with which the phonons were calculated, can hide a weak charge-density wave. For the sums over the Fermi surface, the phonons and their coupling were interpolated onto a much denser mesh.", "The resistivity that is given without an axis is the inverse of the conductivity's mean over directions, the mean free path is a mean too, and the plasma energy a root mean square.", "In our tests on 20 superconductors, λ in r²SCAN was typically 1.5 times the value inferred from experiment."], "values": {"resistivity_300K_microohm_cm": 11, "resistivity_by_axis_300K_microohm_cm": {"a": 7.9, "b": 6.6, "c": 150}, "resistivity_rise_300K_percent_per_K": 0.38, "resistivity_77K_microohm_cm": 1.4, "resistivity_of_8nm_wire_along_best_of_three_axes_300K_microohm_cm": 12, "current_weighted_mean_free_path_300K_nm": 17, "drude_lifetime_300K_fs": 28, "electronic_thermal_conductivity_by_wiedemann_franz_300K_W_per_m_K": 70, "plasma_energy_eV": 4.1, "plasma_energy_by_axis_eV": {"a": 4.9, "b": 4.9, "c": 1.1}, "root_mean_square_fermi_speed_1e6_m_per_s": 0.59, "states_of_both_spins_at_fermi_level_per_eV_per_atom": 0.33, "electron_phonon_coupling_lambda": 0.16, "transport_electron_phonon_coupling": 0.16, "phonon_energy_below_which_half_of_the_transport_coupling_lies_meV": 20, "phonon_energy_below_which_half_of_the_resistivity_at_77K_lies_meV": 17}, "structure": {"origin_choice": 2, "cell": {"a": 3.994, "b": 6.483, "c": 5.671}, "sites": [["Sr", "2a", 0.25, 0.25, 0.1179], ["Ni", "4e", 0.25, 0.0645, 0.6009], ["Si", "2b", 0.25, 0.75, 0.4046]], "relaxed_in": "r²SCAN", "starting_structure": "a calculated one from the Open Quantum Materials Database"}, "ground_state": {"method": "r²SCAN", "program": "dft", "energy_above_hull_meV_per_atom": 0, "magnetic_order": "none"}, "notes_on_the_results": {"notes": ["In μΩ cm, the resistivity is 1207 times the transport coupling, λ_tr, over the square of the plasma energy in eV, times 0.93 for how fully 300 K excites the phonons, and times 0.94 for the rest: the current favours the states that scatter least, and the bands change within kT of the Fermi level. The rise with temperature and the value at 77 K are by Ziman's formula, which at 77 K lay 10 to 80% above the full Boltzmann equation in our tests.", "The wire is a square one along b, the best of three directions at right angles, whose walls scatter every electron diffusely. Wires in other directions may differ: in our two tests on cubic metals, they gave up to 7% more in NiAl, and about twice as much in ReO₃.", "The mean free path isn't scaled to the converged plasma energy, and its convergence with the mesh for the Fermi surface wasn't checked. With an eighth of the points on the mesh for the Fermi surface, the resistivity comes out within 1%, and changes by up to 3% along single directions, and the wire's differs by 2%. The full mesh's density of states is within 3% of the converged one. The phonons' own mesh wasn't refined. At q = (0, 0.5, 0), q = (0, 0.5, 0.5), q = (0.5, 0, 0), q = (0.5, 0, 0.5), q = (0.5, 0.5, 0) and q = (0.5, 0.5, 0.5) in the reciprocal axes of the cell that is given, where a distortion would double the primitive cell, the phonons are merely interpolated, so an instability there could be missed."]}, "run_times": {"this_property": ["r²SCAN single point, 2 runs (8 atoms): 7 s (60 k-points) and 21 s (600 k-points) on 4 vCPUs (Intel Xeon).", "r²SCAN relaxation (8 atoms, 280 k-points, 4 steps): 8 s on 16 vCPUs (AMD EPYC).", "r²SCAN DFPT electron–phonon coupling with its ground state, Boltzmann resistivity and Eliashberg equations (8 atoms, 324 k-points, 12-point q-mesh, 6,144-point fine k- and q-mesh): 21 min on 60 vCPUs (Intel Xeon).", "Together these used 21 vCPU-hours."]}}